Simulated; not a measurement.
{"formula": "FeCo2", "space_group": "C2/m", "property": "orbital make-up of the electronic states", "method": {"name": "r²SCAN, with Löwdin's projections of the states", "program": "our DFT code", "known_error": "In our tests on 61 crystals, our DFT code and VASP agreed within 0.05 eV on a centre and 1 point on a share nine times in ten, but another choice of orbitals often changes a share by 10 to 60% of itself, and typically moves a centre by 0.1 eV, or by 0.3 for an early metal's d and 0.7 for a metal's p."}, "notes": ["Our DFT code projects the states on free atoms' orbitals, made orthogonal by Löwdin's method, and our own script averages over energy, so counts and shares are approximate.", "A shell's centre is the mean energy of the middle 80% of its filled states, over all its element's atoms, and its marks are the means around their 10% and 90% points. Its count includes its share of the bonds, so a formally empty shell has one too.", "Energies are from the Fermi level, and states are counted down to −12 eV. A shell may have gaps between its marks, so its centre is a mean and needn't be a level. Weight in a distant band can pull a mark far out, and the centre too.", "Densities of states are of both spins, and are converged to about 5%, except beside narrow peaks and in dips. Those at the Fermi level are averaged over about 0.1 eV, so beside a steep edge they take in its tail.", "The rest of the states lies in shells that aren't named, such as most elements' outer s, or in no orbital, as between the atoms. Most metals' empty p shells aren't projected on, so their neighbours' counts and shares take in part of that weight.", "The remaining notes are on the crystal's structure and ground state.", "r²SCAN puts the magnetic metals Cr, Fe and Co too low in energy beside many of their compounds, so one that has been made can seem unstable, most of all where that element is among its competing phases.", "r²SCAN can give a metal moments that are too large, or that the real one lacks, and can choose the wrong order."], "caution": "The crystal's structure or ground state is in some doubt; see the notes after the results.", "structure": {"cell": {"a": 8.487, "b": 3.982, "c": 4.897, "beta": 125.28}, "sites": [["Fe", "4i", 0.1691, 0, 0.0868], ["Co", "4i", 0.1661, 0, 0.5833], ["Co", "4i", 0.4981, 0, 0.2482]], "relaxed_in": "r²SCAN", "starting_structure": "a calculated one from the Alexandria database"}, "values": {"filled_shells": {"Fe 3d": {"electrons_per_atom": 6.7, "centre_eV": -3.24, "lower_mark_eV": -5.4, "upper_mark_eV": -1.5}, "Co 3d": {"electrons_per_atom": 7.7, "centre_eV": -3.1, "lower_mark_eV": -5.2, "upper_mark_eV": -1.4}}, "states_at_the_fermi_level_per_eV_per_atom": 0.67, "mean_states_per_eV_per_atom_in_ranges_from_the_fermi_level": {"−1.5 to 0 eV": 0.53, "−0.3 to 0 eV": 0.58, "0 to 0.3 eV": 0.69, "0 to 1.5 eV": 1.1}, "shares_at_the_fermi_level_percent": {"Co 3d": 68, "Fe 3d": 18, "the rest": 15}, "states_at_the_fermi_level_per_eV_per_atom_of_its_element": {"Fe 3d": 0.36, "Co 3d": 0.68}}, "ground_state": {"method": "r²SCAN", "program": "our DFT code", "energy_above_hull_meV_per_atom": 27, "magnetic_order": "ferromagnetic"}, "notes_on_the_results": {"notes": ["Within 1.5 eV of the Fermi level the density of states, per eV and atom and averaged over about 0.1 eV, is highest (1.64) at +1.30 eV. Within 1.5 eV of the Fermi level it is lowest (0.37) at −0.75 eV.", "The remaining notes are on the crystal's structure and ground state.", "Another structure of this formula, one from Alexandria in space group P4/mmm, lies 16 meV per atom below the crystal."]}, "run_times": {"this_property": ["Our DFT code, r²SCAN single point with density of states (6 atoms, 12×12×12 k-mesh, 21×21×21 k-mesh for the density of states, spin-polarised): 2.9 min on 16 vCPUs (AMD EPYC)."]}}